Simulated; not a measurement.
{"formula": "NbPd14Ag", "space_group": "P4/mmm", "property": "plasma frequency and Fermi velocity", "method": {"name": "r²SCAN", "program": "The DFT code and BoltzTraP2 26.3.1", "known_error": "In our tests on 28 metals, its plasma frequencies missed the measured ones by 13% in the median and were mostly too high, most of all in the magnets Fe and FeSn, at 1.7 and 2.6 times the measured."}, "notes": ["BoltzTraP2 interpolated the bands from 10421 irreducible k-points. The sums over the Fermi surface are at 300 K, without spin–orbit coupling. The plasma frequency is Drude's, unscreened. All electrons are taken to have one mean free path λ, which isn't calculated. Correlations that make electrons heavier are left out."], "structure": {"cell": {"a": 5.607, "c": 7.713}, "sites": [["Nb", "1a", 0, 0, 0], ["Pd", "1b", 0, 0, 0.5], ["Pd", "1d", 0.5, 0.5, 0.5], ["Pd", "2e", 0, 0.5, 0.5], ["Pd", "2f", 0, 0.5, 0], ["Pd", "8r", 0.2454, 0.2454, 0.2467], ["Ag", "1c", 0.5, 0.5, 0]], "relaxed_in": "r²SCAN", "starting_structure": "a calculated one from the Alexandria database"}, "values": {"plasma_frequency_eV": 3.94, "rms_fermi_velocity_1e5_m_per_s": 3.39, "resistivity_times_mean_free_path_1e-16_ohm_m2": 12.7, "lowest_plasma_frequency_eV": 3.39, "highest_plasma_frequency_eV": 4.19, "resistivity_times_mean_free_path_along_best_axis_1e-16_ohm_m2": 12.0, "resistivity_times_mean_free_path_along_worst_axis_1e-16_ohm_m2": 14.6}, "ground_state": {"method": "r²SCAN", "program": "dft", "energy_above_hull_meV_per_atom": 27, "magnetic_order": "none"}, "notes_on_the_results": {"notes": ["The plasma frequency is 4.19 eV in the ab plane and 3.39 along c, with a root mean square of 3.94. On their own k-mesh, these sums have 0.78 states per eV and atom at the Fermi level.", "The resistivity times λ is 12.0 × 10⁻¹⁶ Ω m² in the ab plane and 14.6 along c, with a harmonic mean of 12.7."]}, "run_times": {"this_property": ["r²SCAN single point with band energies, 42 runs (16 atoms, 245 k-points): from 9 s (bands at 40 k-points) to 51 s (bands at 521 k-points) on 16 vCPUs, summing to 21 min.", "BoltzTraP2, band interpolation and Boltzmann transport, 5 runs (16 atoms, 18 bands): from 3 s (40 irreducible k-points) to 17 s (1,404 irreducible k-points) on 4 vCPUs (AMD EPYC), summing to 36 s.", "BoltzTraP2, band interpolation and Boltzmann transport, 2 runs (16 atoms, 18 bands): 74 s (3,825 irreducible k-points) and 9.3 min (10,421 irreducible k-points) on 32 vCPUs (Intel Xeon).", "Together these used 11 vCPU-hours."]}}